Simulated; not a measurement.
{"formula": "TiAsO4", "space_group": "Cm", "property": "Bader charges", "method": {"name": "r²SCAN+U (U = 1.4 eV on Ti), with Bader's analysis of the density", "program": "our DFT code", "known_error": "In our tests on over 100 crystals, our DFT code's and VASP's mean charges of an element differed by 0.01 e in the median, and by about 0.3 e at most, in perchlorates, where our DFT code's match a calculation with all the electrons."}, "notes": ["Sites are numbered by element in the order of the structure's list, and are given only where an element's atoms differ by 0.05 e or more.", "A Bader charge is not an oxidation state: in a salt it's usually smaller, and in an alloy it also counts how the atoms share the space.", "Our own script averages the atoms' charges, and gives any maximum of the density on a bond between two like atoms of a non-metal or metalloid to those atoms.", "The remaining notes are on the crystal's structure and ground state.", "In our tests on oxides, the gap in r²SCAN with a U missed measured ones by 0.5 eV on average, and was about as often too wide as too narrow."], "values": {"mean_charges_e": {"Ti": 2.43, "As": 2.36, "O": -1.2}, "charges_of_unlike_sites_e": {"As1": 1.85, "As2": 2.87, "O1": -1.2, "O2": -1.09, "O3": -1.22, "O4": -1.19, "O5": -1.24, "O6": -1.2}, "mean_basin_volumes_Å3": {"Ti": 7.1, "As": 12.8, "O": 14.5}}, "structure": {"cell": {"a": 8.285, "b": 6.363, "c": 6.348, "beta": 110.56}, "sites": [["Ti", "2a", 0, 0, 0], ["Ti", "2a", 0.4617, 0, 0.175], ["As", "2a", 0.5403, 0, 0.7558], ["As", "2a", 0.9125, 0, 0.4255], ["O", "2a", 0.0339, 0, 0.699], ["O", "2a", 0.2392, 0, 0.1412], ["O", "2a", 0.7039, 0, 0.3878], ["O", "2a", 0.76, 0, 0.8801], ["O", "4b", 0.476, 0.3082, 0.2851], ["O", "4b", 0.4909, 0.1842, 0.9408]], "relaxed_in": "r²SCAN+U (U = 1.4 eV on Ti)", "starting_structure": "a calculated one from the Alexandria database"}, "ground_state": {"method": "r²SCAN+U", "program": "our DFT code", "energy_above_hull_meV_per_atom": 64, "magnetic_order": "none"}, "run_times": {"this_property": ["Our DFT code, r²SCAN+U single point with Bader charges (12 atoms, 245 k-points): 40 s on 4 vCPUs (AMD EPYC)."]}}